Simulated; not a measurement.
{"material": "GaAs₀.₉₃₇₅P₀.₀₆₂₅/Cd₀.₅₆₂₅Mg₀.₄₃₇₅S on Ge(110)", "family": "junctions between semiconductors of different families", "design": {"substrate": "Ge", "face": "110", "first": "GaAs0.9375P0.0625", "second": "Cd0.5625Mg0.4375S"}, "junction": "GaAs₀.₉₃₇₅P₀.₀₆₂₅/Cd₀.₅₆₂₅Mg₀.₄₃₇₅S on Ge(110)", "substrate": "Ge", "face": "110", "method": "VASP. Each layer is strained to the substrate's lattice and relaxed in r²SCAN+rVV10. Its band edges are HSE06's, plus the shift that spin–orbit coupling gives the valence edge in r²SCAN. A superlattice of the two, relaxed in r²SCAN, lines them up. An alloy's conduction edge is the centre of its lowest unfolded valley. Its valence edge comes from the centre of its cell's three top levels, split again by the standard three-band formula, with its parents' calculated splitting under this strain and the cell's own strength of spin–orbit coupling.", "check_against_measurements": {"summary": "Against 14 measured junctions between families, the barrier for holes missed by 0.38 eV on average and by up to 0.75. Ten have germanium or its tin alloy as one side, six of them from one laboratory, and all ten steps came out too large in size. Only two join a III–V to a II–VI, and both came out about 0.2 eV too small. The other two, with silicon and copper chloride, came out 0.6 eV too small, and silicon-rich layers were left out of these rules after that was seen. Ten were measured on (001), where the offset depends on the interface's make-up, and all were calculated on (110). Barriers for electrons missed by 0.34 on average, their changes were no better than predicting none, and the gaps weren't scored.", "properties": {"barrier for holes": {"bar": "missed, with values 0.38 eV off on average against a bar of 0.34, though its error in a change is 0.17 where predicting no change has 0.49", "least_change_taken_as_resolved": "0.65 eV"}}, "failed": {"barrier for electrons": "an error in a change of 0.34 eV, against a bar of 0.17 and 0.33 for predicting no change"}}, "limits": "The atoms are at rest and the interfaces abrupt. Each layer is taken as coherent and uniform, whether or not it could be grown so. This method's gaps are mostly too small, by up to about 0.3 eV in cubic III–V compounds, 0.5 in cubic II–VI ones and 0.9 in ZnO, so it can close a narrow gap that is really open. Real interfaces between families mix and dope each other, which is left out. Against the centre of the top levels in cells of 256 atoms, in r²SCAN without spin–orbit coupling, an alloy's valence edge was mostly within 0.04 eV, but up to 0.12 too low in alloys of very unlike anions, whose highest, partly localised level lay up to 0.18 above it. The small cell also mixes the valleys, so the conduction edge can lie 0.3 eV above the cell's lowest level, and is then uncertain by about 0.1.", "definition": "A barrier is the step in energy that a carrier meets in passing from the first layer into the second, as the mean of the superlattice's two interfaces. For electrons it is the second layer's conduction edge less the first's, and for holes the first layer's valence edge less the second's.", "barriers_eV": {"HSE06": {"electrons": -0.204, "holes": 1.723}, "HSE06 with spin–orbit coupling": {"electrons": -0.204, "holes": 1.814}}, "alignment_as_calculated": "of type II, with electrons in the second layer and holes in the first, whose edges lie 1.15 eV apart, though its smaller barrier is near enough to zero for the method's error to change the type", "first_layer": {"material": "GaAs0.9375P0.0625", "cell": "one special quasirandom structure of 32 atoms", "unstrained_a_by_Vegards_law_A": 5.638, "mean_strain_in_plane_percent": 0.21, "strain_along_growth_axis_percent": -0.15, "mean_tensile_stress_in_plane_GPa": 0.4, "mean_bond_lengths_A": {"Ga–As": 2.448, "Ga–P": 2.385}, "band_gap_eV": {"HSE06": 1.447, "HSE06 with spin–orbit coupling": 1.35}, "HSE06_valleys_above_conduction_edge_eV": {"Γ": [0.0], "L": [0.31, 0.31, 0.34, 0.34], "Δ": [0.57, 0.57, 0.58], "X": [0.6, 0.6, 0.61]}, "splitting_of_top_two_valence_bands_from_its_parents_under_this_strain_eV": 0.016, "small_cells_own_highest_level_above_the_valence_edge_eV": 0.002, "structure_before_relaxing": {"cell_A": [[7.99, 0.0, 0.0], [0.0, 11.3, 0.0], [0.0, 0.0, 7.963]], "symbols": ["Ga", "As", "Ga", "As", "Ga", "As", "Ga", "As", "Ga", "As", "Ga", "As", "Ga", "As", "Ga", "As", "Ga", "As", "Ga", "As", "Ga", "As", "Ga", "As", "Ga", "As", "Ga", "As", "Ga", "As", "Ga", "P"], "positions_A": [[0.0, 0.0, 0.995], [0.0, 1.412, 2.986], [1.998, 2.825, 2.986], [1.998, 4.238, 0.995], [0.0, 0.0, 4.977], [0.0, 1.412, 6.968], [1.998, 2.825, 6.968], [1.998, 4.238, 4.977], [0.0, 5.65, 0.995], [0.0, 7.062, 2.986], [1.998, 8.475, 2.986], [1.998, 9.888, 0.995], [0.0, 5.65, 4.977], [0.0, 7.062, 6.968], [1.998, 8.475, 6.968], [1.998, 9.888, 4.977], [3.995, 0.0, 0.995], [3.995, 1.412, 2.986], [5.993, 2.825, 2.986], [5.993, 4.238, 0.995], [3.995, 0.0, 4.977], [3.995, 1.412, 6.968], [5.993, 2.825, 6.968], [5.993, 4.238, 4.977], [3.995, 5.65, 0.995], [3.995, 7.062, 2.986], [5.993, 8.475, 2.986], [5.993, 9.888, 0.995], [3.995, 5.65, 4.977], [3.995, 7.062, 6.968], [5.993, 8.475, 6.968], [5.993, 9.888, 4.977]]}, "structure_after_relaxing": {"cell_A": [[7.99, 0.0, 0.0], [0.0, 11.3, 0.0], [0.0, 0.0, 7.962]], "symbols": ["Ga", "As", "Ga", "As", "Ga", "As", "Ga", "As", "Ga", "As", "Ga", "As", "Ga", "As", "Ga", "As", "Ga", "As", "Ga", "As", "Ga", "As", "Ga", "As", "Ga", "As", "Ga", "As", "Ga", "As", "Ga", "P"], "positions_A": [[-0.002, -0.001, 0.995], [-0.008, 1.401, 2.994], [1.998, 2.811, 2.994], [1.998, 4.238, 0.995], [-0.047, -0.039, 4.976], [-0.008, 1.401, 6.958], [1.998, 2.811, 6.958], [1.998, 4.239, 4.976], [-0.006, 5.66, 0.995], [-0.008, 7.076, 2.993], [1.998, 8.474, 2.989], [1.998, 9.889, 0.995], [-0.0, 5.65, 4.976], [-0.008, 7.076, 6.959], [1.998, 8.474, 6.963], [1.998, 9.893, 4.976], [3.997, -0.001, 0.995], [4.003, 1.401, 2.994], [5.993, 2.822, 2.985], [5.993, 4.24, 0.995], [4.042, -0.039, 4.976], [4.003, 1.401, 6.958], [5.993, 2.822, 6.967], [5.993, 4.239, 4.976], [4.002, 5.66, 0.995], [4.003, 7.076, 2.993], [5.993, 8.51, 3.029], [5.993, 9.887, 0.995], [3.995, 5.65, 4.976], [4.003, 7.076, 6.959], [5.993, 8.51, 6.923], [5.993, 9.887, 4.976]]}}, "second_layer": {"material": "Cd0.5625Mg0.4375S", "cell": "one special quasirandom structure of 32 atoms", "unstrained_a_by_Vegards_law_A": 5.768, "mean_strain_in_plane_percent": -2.05, "strain_along_growth_axis_percent": 2.12, "mean_tensile_stress_in_plane_GPa": -1.8, "mean_bond_lengths_A": {"Cd–S": 2.524, "Mg–S": 2.432}, "band_gap_eV": {"HSE06": 2.966, "HSE06 with spin–orbit coupling": 2.959}, "HSE06_valleys_above_conduction_edge_eV": {"Γ": [0.0], "X": [1.52, 1.53, 1.37], "Δ": [1.67, 1.67, 1.53], "L": [1.88, 1.88, 1.63, 1.64]}, "splitting_of_top_two_valence_bands_from_its_parents_under_this_strain_eV": 0.066, "small_cells_own_highest_level_above_the_valence_edge_eV": 0.007, "structure_before_relaxing": {"cell_A": [[7.99, 0.0, 0.0], [0.0, 11.3, 0.0], [0.0, 0.0, 8.259]], "symbols": ["Cd", "S", "Cd", "S", "Cd", "S", "Mg", "S", "Cd", "S", "Cd", "S", "Cd", "S", "Cd", "S", "Cd", "S", "Mg", "S", "Mg", "S", "Mg", "S", "Mg", "S", "Cd", "S", "Mg", "S", "Mg", "S"], "positions_A": [[0.0, 0.0, 1.032], [0.0, 1.412, 3.097], [1.998, 2.825, 3.097], [1.998, 4.238, 1.032], [0.0, 0.0, 5.162], [0.0, 1.412, 7.227], [1.998, 2.825, 7.227], [1.998, 4.238, 5.162], [0.0, 5.65, 1.032], [0.0, 7.062, 3.097], [1.998, 8.475, 3.097], [1.998, 9.888, 1.032], [0.0, 5.65, 5.162], [0.0, 7.062, 7.227], [1.998, 8.475, 7.227], [1.998, 9.888, 5.162], [3.995, 0.0, 1.032], [3.995, 1.412, 3.097], [5.993, 2.825, 3.097], [5.993, 4.238, 1.032], [3.995, 0.0, 5.162], [3.995, 1.412, 7.227], [5.993, 2.825, 7.227], [5.993, 4.238, 5.162], [3.995, 5.65, 1.032], [3.995, 7.062, 3.097], [5.993, 8.475, 3.097], [5.993, 9.888, 1.032], [3.995, 5.65, 5.162], [3.995, 7.062, 7.227], [5.993, 8.475, 7.227], [5.993, 9.888, 5.162]]}, "structure_after_relaxing": {"cell_A": [[7.99, 0.0, 0.0], [0.0, 11.3, 0.0], [0.0, 0.0, 8.33]], "symbols": ["Cd", "S", "Cd", "S", "Cd", "S", "Mg", "S", "Cd", "S", "Cd", "S", "Cd", "S", "Cd", "S", "Cd", "S", "Mg", "S", "Mg", "S", "Mg", "S", "Mg", "S", "Cd", "S", "Mg", "S", "Mg", "S"], "positions_A": [[-0.015, 0.068, 1.023], [-0.045, 1.462, 3.126], [2.041, 2.884, 3.137], [2.056, 4.207, 0.977], [-0.032, 0.052, 5.224], [-0.003, 1.522, 7.287], [2.025, 2.851, 7.286], [2.066, 4.227, 5.282], [-0.033, 5.627, 1.011], [-0.007, 7.011, 3.121], [2.032, 8.481, 3.132], [2.01, 9.877, 1.037], [-0.024, 5.627, 5.225], [-0.063, 7.087, 7.28], [2.04, 8.471, 7.272], [2.048, 9.924, 5.203], [4.019, 0.09, 1.016], [4.075, 1.386, 3.178], [5.987, 2.876, 3.125], [5.912, 4.139, 1.036], [3.999, 0.051, 5.207], [3.995, 1.439, 7.212], [5.964, 2.857, 7.285], [5.926, 4.148, 5.209], [4.002, 5.646, 1.039], [3.999, 6.897, 3.134], [5.955, 8.504, 3.141], [5.988, 9.816, 0.984], [4.022, 5.656, 5.235], [4.069, 6.962, 7.301], [5.959, 8.488, 7.284], [5.916, 9.864, 5.274]]}}, "superlattice_before_relaxing": {"cell_A": [[7.99, 0.0, 0.0], [0.0, 11.3, 0.0], [0.0, 0.0, 32.583]], "symbols": ["Ga", "As", "Ga", "As", "Ga", "As", "Ga", "As", "Ga", "As", "Ga", "As", "Ga", "As", "Ga", "As", "Ga", "As", "Ga", "As", "Ga", "As", "Ga", "As", "Ga", "As", "Ga", "As", "Ga", "As", "Ga", "P", "Ga", "As", "Ga", "As", "Ga", "As", "Ga", "As", "Ga", "As", "Ga", "As", "Ga", "As", "Ga", "As", "Ga", "As", "Ga", "As", "Ga", "As", "Ga", "As", "Ga", "As", "Ga", "As", "Ga", "As", "Ga", "P", "Cd", "S", "Cd", "S", "Cd", "S", "Mg", "S", "Cd", "S", "Cd", "S", "Cd", "S", "Cd", "S", "Cd", "S", "Mg", "S", "Mg", "S", "Mg", "S", "Mg", "S", "Cd", "S", "Mg", "S", "Mg", "S", "Cd", "S", "Cd", "S", "Cd", "S", "Mg", "S", "Cd", "S", "Cd", "S", "Cd", "S", "Cd", "S", "Cd", "S", "Mg", "S", "Mg", "S", "Mg", "S", "Mg", "S", "Cd", "S", "Mg", "S", "Mg", "S"], "positions_A": [[7.988, 11.299, 0.995], [7.983, 1.401, 2.994], [1.998, 2.811, 2.994], [1.998, 4.238, 0.995], [7.944, 11.261, 4.976], [7.983, 1.401, 6.958], [1.998, 2.811, 6.958], [1.998, 4.239, 4.976], [7.984, 5.66, 0.995], [7.982, 7.076, 2.993], [1.998, 8.474, 2.989], [1.998, 9.889, 0.995], [7.99, 5.65, 4.976], [7.983, 7.076, 6.959], [1.998, 8.474, 6.963], [1.998, 9.893, 4.976], [3.997, 11.299, 0.995], [4.003, 1.401, 2.994], [5.993, 2.822, 2.985], [5.993, 4.24, 0.995], [4.042, 11.261, 4.976], [4.003, 1.401, 6.958], [5.993, 2.822, 6.967], [5.993, 4.239, 4.976], [4.002, 5.66, 0.995], [4.003, 7.076, 2.993], [5.993, 8.51, 3.029], [5.993, 9.887, 0.995], [3.995, 5.65, 4.976], [4.003, 7.076, 6.959], [5.993, 8.51, 6.923], [5.993, 9.887, 4.976], [7.988, 11.299, 8.957], [7.983, 1.401, 10.955], [1.998, 2.811, 10.955], [1.998, 4.238, 8.957], [7.944, 11.261, 12.937], [7.983, 1.401, 14.92], [1.998, 2.811, 14.92], [1.998, 4.239, 12.937], [7.984, 5.66, 8.957], [7.982, 7.076, 10.954], [1.998, 8.474, 10.95], [1.998, 9.889, 8.957], [7.99, 5.65, 12.937], [7.983, 7.076, 14.921], [1.998, 8.474, 14.924], [1.998, 9.893, 12.937], [3.997, 11.299, 8.957], [4.003, 1.401, 10.955], [5.993, 2.822, 10.947], [5.993, 4.24, 8.957], [4.042, 11.261, 12.937], [4.003, 1.401, 14.92], [5.993, 2.822, 14.928], [5.993, 4.239, 12.937], [4.002, 5.66, 8.957], [4.003, 7.076, 10.954], [5.993, 8.51, 10.991], [5.993, 9.887, 8.957], [3.995, 5.65, 12.937], [4.003, 7.076, 14.921], [5.993, 8.51, 14.884], [5.993, 9.887, 12.937], [7.975, 0.068, 16.946], [7.946, 1.462, 19.049], [2.041, 2.884, 19.06], [2.056, 4.207, 16.9], [7.958, 0.052, 21.147], [7.988, 1.522, 23.21], [2.025, 2.851, 23.209], [2.066, 4.227, 21.205], [7.957, 5.627, 16.934], [7.983, 7.011, 19.044], [2.032, 8.481, 19.055], [2.01, 9.877, 16.96], [7.967, 5.627, 21.148], [7.927, 7.087, 23.203], [2.04, 8.471, 23.195], [2.048, 9.924, 21.126], [4.019, 0.09, 16.939], [4.075, 1.386, 19.101], [5.987, 2.876, 19.048], [5.912, 4.139, 16.959], [3.999, 0.051, 21.13], [3.995, 1.439, 23.135], [5.964, 2.857, 23.208], [5.926, 4.148, 21.132], [4.002, 5.646, 16.962], [3.999, 6.897, 19.057], [5.955, 8.504, 19.064], [5.988, 9.816, 16.907], [4.022, 5.656, 21.158], [4.069, 6.962, 23.224], [5.959, 8.488, 23.207], [5.916, 9.864, 21.197], [7.975, 0.068, 25.276], [7.946, 1.462, 27.379], [2.041, 2.884, 27.39], [2.056, 4.207, 25.23], [7.958, 0.052, 29.478], [7.988, 1.522, 31.54], [2.025, 2.851, 31.539], [2.066, 4.227, 29.535], [7.957, 5.627, 25.264], [7.983, 7.011, 27.375], [2.032, 8.481, 27.386], [2.01, 9.877, 25.29], [7.967, 5.627, 29.478], [7.927, 7.087, 31.534], [2.04, 8.471, 31.525], [2.048, 9.924, 29.456], [4.019, 0.09, 25.269], [4.075, 1.386, 27.431], [5.987, 2.876, 27.378], [5.912, 4.139, 25.289], [3.999, 0.051, 29.461], [3.995, 1.439, 31.466], [5.964, 2.857, 31.539], [5.926, 4.148, 29.462], [4.002, 5.646, 25.292], [3.999, 6.897, 27.387], [5.955, 8.504, 27.394], [5.988, 9.816, 25.237], [4.022, 5.656, 29.488], [4.069, 6.962, 31.554], [5.959, 8.488, 31.538], [5.916, 9.864, 29.527]]}, "superlattice_after_relaxing": {"cell_A": [[7.99, 0.0, 0.0], [0.0, 11.3, 0.0], [0.0, 0.0, 32.583]], "symbols": ["Ga", "As", "Ga", "As", "Ga", "As", "Ga", "As", "Ga", "As", "Ga", "As", "Ga", "As", "Ga", "As", "Ga", "As", "Ga", "As", "Ga", "As", "Ga", "As", "Ga", "As", "Ga", "As", "Ga", "As", "Ga", "P", "Ga", "As", "Ga", "As", "Ga", "As", "Ga", "As", "Ga", "As", "Ga", "As", "Ga", "As", "Ga", "As", "Ga", "As", "Ga", "As", "Ga", "As", "Ga", "As", "Ga", "As", "Ga", "As", "Ga", "As", "Ga", "P", "Cd", "S", "Cd", "S", "Cd", "S", "Mg", "S", "Cd", "S", "Cd", "S", "Cd", "S", "Cd", "S", "Cd", "S", "Mg", "S", "Mg", "S", "Mg", "S", "Mg", "S", "Cd", "S", "Mg", "S", "Mg", "S", "Cd", "S", "Cd", "S", "Cd", "S", "Mg", "S", "Cd", "S", "Cd", "S", "Cd", "S", "Cd", "S", "Cd", "S", "Mg", "S", "Mg", "S", "Mg", "S", "Mg", "S", "Cd", "S", "Mg", "S", "Mg", "S"], "positions_A": [[7.964, 11.395, 1.049], [7.98, 1.584, 2.978], [1.998, 2.998, 2.982], [1.998, 4.351, 0.96], [7.945, 11.428, 4.954], [7.983, 1.571, 6.937], [1.998, 2.981, 6.957], [1.998, 4.406, 4.976], [7.98, 5.72, 1.053], [7.977, 7.25, 2.964], [1.998, 8.641, 2.998], [1.999, 10.055, 1.023], [7.991, 5.82, 4.949], [7.982, 7.244, 6.935], [1.999, 8.64, 6.971], [1.999, 10.055, 4.985], [4.022, 11.392, 1.041], [4.007, 1.586, 2.968], [5.994, 3.013, 2.978], [5.994, 4.331, 0.943], [4.041, 11.429, 4.946], [4.002, 1.57, 6.931], [5.992, 2.991, 6.966], [5.993, 4.411, 4.978], [4.008, 5.715, 1.034], [4.009, 7.25, 2.949], [5.993, 8.699, 3.031], [5.993, 9.988, 0.965], [3.994, 5.821, 4.943], [4.003, 7.242, 6.938], [5.992, 8.677, 6.921], [5.992, 10.057, 4.981], [7.988, 11.467, 8.932], [7.984, 1.567, 10.931], [1.998, 2.981, 10.958], [1.997, 4.406, 8.956], [7.944, 11.437, 12.914], [7.982, 1.562, 14.885], [2.003, 2.916, 14.848], [2.001, 4.428, 12.936], [7.983, 5.827, 8.928], [7.983, 7.248, 10.918], [1.998, 8.646, 10.961], [1.998, 10.058, 8.962], [7.991, 5.833, 12.899], [7.982, 7.235, 14.872], [2.028, 8.553, 14.879], [2.001, 10.066, 12.959], [3.997, 11.467, 8.927], [4.002, 1.571, 10.922], [5.993, 2.99, 10.962], [5.993, 4.405, 8.963], [4.042, 11.435, 12.898], [4.002, 1.547, 14.874], [5.986, 2.929, 14.885], [5.99, 4.427, 12.954], [4.003, 5.827, 8.939], [4.004, 7.248, 10.936], [5.993, 8.681, 10.988], [5.993, 10.058, 8.952], [3.996, 5.849, 12.936], [4.014, 7.168, 14.971], [5.97, 8.594, 14.815], [5.99, 10.063, 12.94], [7.989, -0.014, 16.918], [7.938, 1.297, 19.087], [2.033, 2.709, 19.044], [2.04, 4.098, 16.889], [7.961, -0.116, 21.178], [7.981, 1.357, 23.238], [2.019, 2.678, 23.208], [2.061, 4.049, 21.203], [7.962, 5.618, 16.876], [7.984, 6.847, 19.094], [2.029, 8.312, 19.032], [2.005, 9.719, 16.919], [7.964, 5.455, 21.187], [7.931, 6.917, 23.241], [2.042, 8.309, 23.181], [2.057, 9.759, 21.11], [4.002, 0.001, 16.929], [4.07, 1.22, 19.151], [5.978, 2.698, 19.052], [5.942, 4.042, 16.971], [4.012, -0.12, 21.169], [3.994, 1.272, 23.167], [5.961, 2.693, 23.204], [5.921, 3.977, 21.132], [4.01, 5.54, 16.991], [3.997, 6.729, 19.108], [5.956, 8.33, 19.037], [5.991, 9.709, 16.893], [4.015, 5.472, 21.189], [4.072, 6.796, 23.237], [5.965, 8.312, 23.199], [5.92, 9.687, 21.189], [7.968, -0.098, 25.306], [7.932, 1.299, 27.413], [2.036, 2.71, 27.371], [2.064, 4.041, 25.223], [7.969, -0.121, 29.512], [7.985, 1.339, 31.615], [2.017, 2.711, 31.548], [2.06, 4.039, 29.525], [7.962, 5.46, 25.308], [7.983, 6.828, 27.433], [2.031, 8.304, 27.373], [2.005, 9.709, 25.285], [7.969, 5.458, 29.556], [7.952, 6.946, 31.616], [2.029, 8.446, 31.599], [2.057, 9.766, 29.424], [4.018, -0.079, 25.305], [4.072, 1.212, 27.477], [5.97, 2.706, 27.367], [5.914, 3.969, 25.287], [4.009, -0.126, 29.511], [3.997, 1.269, 31.556], [5.969, 2.72, 31.507], [5.92, 3.985, 29.437], [4.012, 5.479, 25.295], [3.996, 6.714, 27.4], [5.952, 8.324, 27.38], [5.985, 9.642, 25.23], [4.005, 5.473, 29.501], [4.043, 6.87, 31.532], [5.974, 8.359, 31.538], [5.925, 9.694, 29.509]]}, "run_times": ["r²SCAN+rVV10 relaxation of a strained layer in VASP, 2 runs (32 atoms): 1,000 to 2,294 s each on 16 vCPUs (AMD EPYC, Intel Xeon).", "r²SCAN and HSE06 levels of a strained layer in VASP, 2 runs (32 atoms): 1,134 to 1,422 s each on 16 vCPUs (AMD EPYC).", "r²SCAN levels of a strained layer, without and with spin–orbit coupling, in VASP, 2 runs (32 atoms): 506 to 669 s each on 16 vCPUs (AMD EPYC, Intel Xeon).", "r²SCAN relaxation of the superlattice in VASP (128 atoms): 3,180 s on 60 vCPUs (AMD EPYC)."]}